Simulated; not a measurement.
{"material": "amorphous Al₁O₀.₆N₀.₆ on InP", "family": "amorphous insulators on silicon, germanium and other cubic channels", "design": {"channel": "InP", "host": "Al", "guest": "Al", "share": 0.5, "nitrogen": 0.5}, "what": "one periodic stack of amorphous Al₁O₀.₆N₀.₆ and InP(001), with two interfaces", "formula": "Al87In48N57O57P40", "method": "A stack is periodic, with two abrupt interfaces on InP(001), and has no native oxide, interlayer, hydrogen or fixed charge. Both of the channel's faces end in In. The insulator has just enough extra anions to take the electrons of the faces' cut bonds. The insulator was melted and quenched between the faces by the learned potential PET-MAD, with every mass set to 25 u, under restraints that keep the channel whole, its back bonds free of anions, the anions apart and the film unpolarised. Then r²SCAN relaxed it for up to about eight steps at one k-point, with the channel's inner planes held, and lined up the two sides by the potentials at their atoms. The insulator's edges are medians over 6 cells of the glass alone, which PET-MAD quenched and r²SCAN relaxed. They are from PBE0 with 1/ε∞ of exact exchange, in one snapshot of PET-MAD's zero-point and 300 K vibrations. The channel's edges are HSE06's at r²SCAN's lattice, with the valence edge raised as spin–orbit coupling raises r²SCAN's. The code is our DFT code, but for the channel's lattice and spin–orbit shift and the glass's ε∞, which are VASP's.", "check_against_measurements": {"summary": "This method failed its check, against internal photoemission from one group on 12 channels and photoemission from seven groups on silicon. Between channels, a change in the insulator's conduction edge over the channel's valence edge was 0.68 eV off (root mean square), where 0.5 was allowed and predicting no change gives 0.70. A change of insulator was 0.69 eV off for electrons, against 0.64, and 0.87 for holes, against 0.92. Without silica, both were about twice as far off as predicting no change. Against internal photoemission, the conduction edges of insulators other than silica lay 0.5 eV too low on silicon, on average, and 0.5 eV too high on germanium. Barriers for holes were 0.7 eV too high on average, and Al₂O₃'s and HfO₂'s on silicon 0.9 to 2.3 eV too high. Nine of the alloy channels weren't compared, SiGe among them. The channel's gap, which the barrier for electrons subtracts, is unchecked, as are the density, the permittivity and the bonds.", "properties": {}}, "caveats": ["The potential feels no long-range field, and it sets where the ions near the interface end up, and so the interface's dipole. Melting eight pairs again in r²SCAN moved their mean barriers by up to 0.7 eV, and the standard errors leave that out.", "A stack has a gap if r²SCAN gives it over 0.3 eV at its one k-point. The others are averaged in, and the mean is unsound if they are the majority.", "By our own rule, a cell is partly crystallised if its cations' strongest Bragg peak is over half a perfect crystal's. Glassy ones have 0.15 to 0.4 of it, and some lie between.", "The hybrid's gaps of these glasses can miss those of real films by about 2 eV either way. Silica's is 9.9 eV against a measured 8.9 (Afanas'ev and Stesmans, 2000)."], "against_photoemission": "This very pair wasn't compared. In the check's Al₂O₃ on InP, the insulator's conduction edge over the channel's valence edge is within 0.1 eV of one group's measured value, and the barrier for holes is 1.08 eV above what follows from that group's gap of the insulator. Nitrogen moves the valence edge, and this design may miss by another amount.", "this_stack": {"electron_barrier_ev": 2.251, "hole_barrier_ev": 1.119, "r2scan_gap_at_one_k_point_ev": 0.015}, "mean_of_all_stacks": {"electron_barrier_ev": 2.004, "hole_barrier_ev": 1.364, "percent_with_a_gap": 80.0}, "partly_crystallised": false, "strongest_bragg_peak_of_the_cations": 0.221, "mean_atom_of_the_channel_faces": {"bonds_to_insulator_anions": 1.75, "bonds_to_insulator_cations": 0.5, "bonds_along_the_face": 0.125, "share_with_under_four_bonds": 0.125}, "largest_force_left_ev_angstrom": 0.118, "quench_ps": 13.8, "structure_from_learned_potential": {"lattice_angstrom": [[11.81, 0.0, 0.0], [0.0, 11.81, 0.0], [0.0, 0.0, 34.413]], "sites_fractional": [["In", 0.039, 0.0204, 0.4234], ["In", 0.2584, 0.2481, 0.4329], ["In", 0.0379, 0.5397, 0.4196], ["In", 0.2597, 0.7538, 0.425], ["In", 0.514, 0.0307, 0.4245], ["In", 0.7617, 0.2393, 0.4289], ["In", 0.5081, 0.45, 0.4395], ["In", 0.7557, 0.7553, 0.4351], ["P", 0.1369, 0.3798, 0.3873], ["P", 0.3738, 0.1335, 0.3833], ["P", 0.1408, 0.8794, 0.3823], ["P", 0.3942, 0.6129, 0.3923], ["P", 0.6402, 0.3745, 0.3866], ["P", 0.8818, 0.1189, 0.3845], ["P", 0.6344, 0.8785, 0.3886], ["P", 0.8703, 0.6323, 0.3879], ["In", 0.0032, 0.2553, 0.3438], ["In", 0.2583, 0.0073, 0.34], ["In", 0.0024, 0.756, 0.3428], ["In", 0.2613, 0.507, 0.3437], ["In", 0.5062, 0.2572, 0.343], ["In", 0.7526, 0.9995, 0.3422], ["In", 0.5045, 0.7501, 0.3458], ["In", 0.7519, 0.5037, 0.3426], ["P", 0.125, 0.125, 0.3003], ["P", 0.375, 0.375, 0.3003], ["P", 0.125, 0.625, 0.3003], ["P", 0.375, 0.875, 0.3003], ["P", 0.625, 0.125, 0.3003], ["P", 0.875, 0.375, 0.3003], ["P", 0.625, 0.625, 0.3003], ["P", 0.875, 0.875, 0.3003], ["In", 0.0, 0.0, 0.2574], ["In", 0.25, 0.25, 0.2574], ["In", 0.0, 0.5, 0.2574], ["In", 0.25, 0.75, 0.2574], ["In", 0.5, 0.0, 0.2574], ["In", 0.75, 0.25, 0.2574], ["In", 0.5, 0.5, 0.2574], ["In", 0.75, 0.75, 0.2574], ["P", 0.125, 0.375, 0.2145], ["P", 0.375, 0.125, 0.2145], ["P", 0.125, 0.875, 0.2145], ["P", 0.375, 0.625, 0.2145], ["P", 0.625, 0.375, 0.2145], ["P", 0.875, 0.125, 0.2145], ["P", 0.625, 0.875, 0.2145], ["P", 0.875, 0.625, 0.2145], ["In", 0.0, 0.25, 0.1716], ["In", 0.25, 0.0, 0.1716], ["In", 0.0, 0.75, 0.1716], ["In", 0.25, 0.5, 0.1716], ["In", 0.5, 0.25, 0.1716], ["In", 0.75, 0.0, 0.1716], ["In", 0.5, 0.75, 0.1716], ["In", 0.75, 0.5, 0.1716], ["P", 0.125, 0.125, 0.1287], ["P", 0.375, 0.375, 0.1287], ["P", 0.125, 0.625, 0.1287], ["P", 0.375, 0.875, 0.1287], ["P", 0.625, 0.125, 0.1287], ["P", 0.875, 0.375, 0.1287], ["P", 0.625, 0.625, 0.1287], ["P", 0.875, 0.875, 0.1287], ["In", 0.0024, 0.9993, 0.0844], ["In", 0.2521, 0.2468, 0.0864], ["In", 0.993, 0.5082, 0.0861], ["In", 0.2392, 0.7613, 0.0829], ["In", 0.4948, 0.0044, 0.0837], ["In", 0.7474, 0.2532, 0.0857], ["In", 0.4972, 0.5044, 0.0883], ["In", 0.7417, 0.7595, 0.0852], ["P", 0.1294, 0.3853, 0.0468], ["P", 0.3582, 0.1166, 0.0407], ["P", 0.1177, 0.8843, 0.036], ["P", 0.3808, 0.635, 0.047], ["P", 0.6195, 0.3816, 0.0453], ["P", 0.8767, 0.1325, 0.0442], ["P", 0.6259, 0.8882, 0.0392], ["P", 0.8772, 0.6436, 0.0426], ["In", 0.0338, 0.2344, 0.0084], ["In", 0.2383, 0.008, 0.9831], ["In", 0.9518, 0.8012, 0.9921], ["In", 0.2728, 0.4936, 0.0066], ["In", 0.4875, 0.2512, 0.0052], ["In", 0.7891, 0.9871, 0.9964], ["In", 0.4816, 0.773, 0.0004], ["In", 0.7284, 0.5336, 0.0093], ["N", 0.6176, 0.3971, 0.4957], ["N", 0.2508, 0.8631, 0.6183], ["Al", 0.6397, 0.8956, 0.7258], ["O", 0.8685, 0.5928, 0.8686], ["Al", 0.6482, 0.7409, 0.5169], ["Al", 0.4121, 0.1952, 0.6317], ["N", 0.5453, 0.1618, 0.5322], ["N", 0.2655, 0.5537, 0.9513], ["Al", 0.9091, 0.7443, 0.6356], ["Al", 0.2054, 0.2015, 0.9263], ["Al", 0.156, 0.6408, 0.9316], ["Al", 0.1612, 0.7974, 0.653], ["N", 0.4984, 0.7228, 0.9424], ["Al", 0.5647, 0.5909, 0.9257], ["Al", 0.4726, 0.3398, 0.7917], ["Al", 0.041, 0.2051, 0.6298], ["O", 0.9784, 0.943, 0.474], ["Al", 0.9431, 0.5957, 0.9152], ["Al", 0.9967, 0.518, 0.8481], ["O", 0.9569, 0.4194, 0.5474], ["Al", 0.8597, 0.257, 0.682], ["N", 0.5271, 0.4187, 0.6761], ["O", 0.5391, 0.0018, 0.6693], ["O", 0.0397, 0.3803, 0.8549], ["Al", 0.1804, 0.0264, 0.887], ["O", 0.262, 0.6768, 0.6611], ["O", 0.7931, 0.3225, 0.8325], ["O", 0.6018, 0.1802, 0.4496], ["Al", 0.8629, 0.4658, 0.655], ["O", 0.0101, 0.5777, 0.8023], ["N", 0.4917, 0.8019, 0.6112], ["Al", 0.8418, 0.0068, 0.6453], ["Al", 0.2552, 0.2801, 0.5848], ["Al", 0.7524, 0.8823, 0.577], ["N", 0.784, 0.117, 0.6786], ["O", 0.0512, 0.7577, 0.6211], ["Al", 0.5535, 0.4855, 0.5368], ["O", 0.9495, 0.0772, 0.6161], ["Al", 0.3265, 0.2194, 0.8547], ["Al", 0.4161, 0.6572, 0.4932], ["Al", 0.2284, 0.1371, 0.6978], ["O", 0.4225, 0.1011, 0.8503], ["O", 0.13, 0.9167, 0.7712], ["N", 0.7176, 0.9514, 0.6211], ["Al", 0.5452, 0.5595, 0.8334], ["Al", 0.0739, 0.5144, 0.7588], ["O", 0.2893, 0.0002, 0.7103], ["Al", 0.9435, 0.7259, 0.8038], ["Al", 0.1528, 0.6806, 0.4976], ["Al", 0.3482, 0.8531, 0.8464], ["O", 0.7819, 0.117, 0.8578], ["Al", 0.846, 0.9311, 0.499], ["O", 0.3832, 0.3488, 0.7457], ["O", 0.3255, 0.3057, 0.8129], ["Al", 0.4879, 0.8892, 0.5679], ["Al", 0.8652, 0.6046, 0.7235], ["Al", 0.9664, 0.0991, 0.9273], ["O", 0.8118, 0.4778, 0.6051], ["O", 0.111, 0.2518, 0.5892], ["Al", 0.2581, 0.9881, 0.5873], ["Al", 0.4647, 0.8434, 0.7641], ["Al", 0.4736, 0.4344, 0.626], ["N", 0.9892, 0.1218, 0.5242], ["N", 0.9548, 0.2304, 0.8975], ["O", 0.3891, 0.2964, 0.8956], ["N", 0.6965, 0.5843, 0.7226], ["Al", 0.3326, 0.4174, 0.9316], ["N", 0.4354, 0.8789, 0.8897], ["N", 0.4671, 0.5992, 0.7892], ["O", 0.9395, 0.2007, 0.7232], ["Al", 0.029, 0.2347, 0.4889], ["Al", 0.6316, 0.129, 0.6625], ["O", 0.0984, 0.1721, 0.4477], ["N", 0.2653, 0.7327, 0.8231], ["Al", 0.7427, 0.6561, 0.8477], ["Al", 0.8376, 0.1607, 0.5192], ["O", 0.2279, 0.9453, 0.8482], ["Al", 0.0922, 0.9903, 0.5083], ["N", 0.6309, 0.6194, 0.5535], ["Al", 0.4373, 0.0366, 0.8977], ["Al", 0.0514, 0.8286, 0.9001], ["O", 0.6139, 0.153, 0.9828], ["O", 0.5539, 0.6927, 0.4802], ["N", 0.4034, 0.5235, 0.5209], ["O", 0.4786, 0.4709, 0.9173], ["O", 0.6492, 0.6234, 0.6311], ["N", 0.9304, 0.3192, 0.6382], ["Al", 0.8349, 0.182, 0.8109], ["O", 0.1386, 0.3309, 0.5002], ["Al", 0.6977, 0.6622, 0.6772], ["Al", 0.3, 0.3891, 0.5091], ["N", 0.372, 0.1836, 0.6839], ["Al", 0.6161, 0.2493, 0.5749], ["N", 0.8292, 0.734, 0.5874], ["Al", 0.0428, 0.2315, 0.7598], ["Al", 0.6871, 0.4079, 0.808], ["Al", 0.1477, 0.8611, 0.816], ["O", 0.3394, 0.8593, 0.9758], ["O", 0.1086, 0.6742, 0.4469], ["Al", 0.5937, 0.8863, 0.6426], ["Al", 0.6156, 0.6308, 0.767], ["N", 0.0886, 0.572, 0.8873], ["N", 0.6134, 0.7884, 0.7658], ["N", 0.3385, 0.7743, 0.7425], ["Al", 0.226, 0.889, 0.7354], ["N", 0.0429, 0.9781, 0.9069], ["Al", 0.5027, 0.0413, 0.8031], ["O", 0.1864, 0.1906, 0.7448], ["O", 0.8132, 0.0907, 0.9443], ["N", 0.5669, 0.1922, 0.6208], ["O", 0.2073, 0.5894, 0.7494], ["N", 0.0577, 0.7364, 0.5332], ["O", 0.3604, 0.3355, 0.619], ["N", 0.3007, 0.7582, 0.4865], ["O", 0.6383, 0.976, 0.8218], ["Al", 0.5969, 0.0191, 0.5101], ["N", 0.3713, 0.9648, 0.5473], ["N", 0.3004, 0.0691, 0.9264], ["N", 0.4171, 0.5741, 0.6071], ["O", 0.1733, 0.5353, 0.5051], ["O", 0.3675, 0.3547, 0.9785], ["Al", 0.8814, 0.3539, 0.586], ["O", 0.9673, 0.4981, 0.7248], ["O", 0.7772, 0.3837, 0.6887], ["N", 0.4819, 0.9679, 0.4777], ["Al", 0.5304, 0.2559, 0.488], ["O", 0.5764, 0.1978, 0.7072], ["O", 0.1415, 0.8027, 0.7031], ["Al", 0.3159, 0.5533, 0.5668], ["N", 0.7716, 0.2679, 0.5555], ["Al", 0.6236, 0.215, 0.7555], ["N", 0.5476, 0.3979, 0.8381], ["N", 0.6915, 0.5436, 0.9518], ["N", 0.094, 0.1417, 0.9628], ["Al", 0.5414, 0.6576, 0.5982], ["O", 0.1168, 0.149, 0.6673], ["N", 0.8809, 0.9247, 0.5506], ["Al", 0.719, 0.8722, 0.7932], ["O", 0.2572, 0.6899, 0.5733], ["Al", 0.6738, 0.159, 0.9378], ["N", 0.3915, 0.3294, 0.4665], ["N", 0.5172, 0.9842, 0.7454], ["Al", 0.8078, 0.2533, 0.8791], ["Al", 0.036, 0.3713, 0.9089], ["Al", 0.2546, 0.3086, 0.7674], ["Al", 0.4553, 0.3051, 0.7022], ["Al", 0.5326, 0.3551, 0.8887], ["O", 0.5093, 0.1864, 0.7878], ["N", 0.8639, 0.2773, 0.4793], ["Al", 0.0975, 0.4379, 0.5349], ["Al", 0.6851, 0.0063, 0.8704], ["Al", 0.8938, 0.8448, 0.7207], ["N", 0.9199, 0.4504, 0.9332], ["N", 0.9203, 0.7269, 0.7507], ["Al", 0.1652, 0.6867, 0.8599], ["O", 0.5872, 0.0791, 0.9041], ["N", 0.7505, 0.1558, 0.7705], ["N", 0.6027, 0.6524, 0.8751], ["Al", 0.342, 0.9197, 0.4957], ["O", 0.2142, 0.9844, 0.4801], ["N", 0.8563, 0.6284, 0.6677], ["O", 0.9013, 0.8734, 0.6691], ["O", 0.4211, 0.9109, 0.8072], ["O", 0.3278, 0.2613, 0.5372], ["O", 0.6444, 0.804, 0.683], ["Al", 0.3547, 0.7976, 0.9287], ["N", 0.6956, 0.5635, 0.8087], ["Al", 0.4382, 0.0505, 0.7055], ["O", 0.5594, 0.3953, 0.579], ["Al", 0.7657, 0.3592, 0.5102], ["N", 0.2125, 0.7668, 0.9058], ["Al", 0.8205, 0.0916, 0.7314], ["N", 0.7926, 0.7784, 0.4945], ["O", 0.1803, 0.3493, 0.9275], ["O", 0.7493, 0.0488, 0.4976], ["N", 0.1232, 0.956, 0.5605], ["O", 0.2246, 0.4316, 0.5649], ["Al", 0.2461, 0.6859, 0.7114], ["N", 0.9871, 0.1816, 0.8054], ["N", 0.7889, 0.9378, 0.7431], ["N", 0.6231, 0.8833, 0.5425], ["N", 0.1825, 0.178, 0.8714], ["Al", 0.3974, 0.1287, 0.5499], ["Al", 0.3405, 0.7273, 0.6184], ["N", 0.0045, 0.7191, 0.9403], ["Al", 0.3269, 0.6578, 0.7813], ["N", 0.6161, 0.3704, 0.7609], ["Al", 0.1389, 0.7957, 0.5757], ["Al", 0.6461, 0.4364, 0.7113], ["Al", 0.747, 0.604, 0.591], ["N", 0.04, 0.7823, 0.8442], ["N", 0.3184, 0.1282, 0.5969], ["O", 0.6927, 0.876, 0.8933], ["N", 0.6882, 0.303, 0.9118], ["Al", 0.9876, 0.0278, 0.5694], ["O", 0.1178, 0.3732, 0.7685], ["Al", 0.7689, 0.4266, 0.9323], ["Al", 0.9132, 0.766, 0.5419], ["O", 0.8041, 0.7773, 0.822], ["Al", 0.0464, 0.2274, 0.8508], ["Al", 0.5697, 0.7963, 0.8982]]}, "structure_after_r2scan": {"lattice_angstrom": [[11.81, 0.0, 0.0], [0.0, 11.81, 0.0], [0.0, 0.0, 34.413]], "sites_fractional": [["In", 0.0324, 0.0062, 0.4227], ["In", 0.251, 0.2405, 0.4313], ["In", 0.0374, 0.5285, 0.4297], ["In", 0.2557, 0.7497, 0.4228], ["In", 0.5082, 0.0208, 0.4241], ["In", 0.754, 0.2302, 0.4285], ["In", 0.5009, 0.4397, 0.441], ["In", 0.7565, 0.7429, 0.4338], ["P", 0.1324, 0.3782, 0.3885], ["P", 0.3721, 0.1295, 0.3829], ["P", 0.1403, 0.8769, 0.3799], ["P", 0.3914, 0.6058, 0.3929], ["P", 0.636, 0.3714, 0.3876], ["P", 0.8786, 0.1131, 0.3844], ["P", 0.6345, 0.873, 0.3891], ["P", 0.8752, 0.6189, 0.3896], ["In", 0.0008, 0.2526, 0.3447], ["In", 0.2566, 0.0067, 0.3392], ["In", 0.9984, 0.7493, 0.3437], ["In", 0.2559, 0.5027, 0.3443], ["In", 0.5044, 0.2551, 0.3432], ["In", 0.7491, 0.9962, 0.342], ["In", 0.5025, 0.7465, 0.3463], ["In", 0.7497, 0.501, 0.3433], ["P", 0.125, 0.125, 0.3003], ["P", 0.375, 0.375, 0.3003], ["P", 0.125, 0.625, 0.3003], ["P", 0.375, 0.875, 0.3003], ["P", 0.625, 0.125, 0.3003], ["P", 0.875, 0.375, 0.3003], ["P", 0.625, 0.625, 0.3003], ["P", 0.875, 0.875, 0.3003], ["In", 0.0, 0.0, 0.2574], ["In", 0.25, 0.25, 0.2574], ["In", 0.0, 0.5, 0.2574], ["In", 0.25, 0.75, 0.2574], ["In", 0.5, 0.0, 0.2574], ["In", 0.75, 0.25, 0.2574], ["In", 0.5, 0.5, 0.2574], ["In", 0.75, 0.75, 0.2574], ["P", 0.125, 0.375, 0.2145], ["P", 0.375, 0.125, 0.2145], ["P", 0.125, 0.875, 0.2145], ["P", 0.375, 0.625, 0.2145], ["P", 0.625, 0.375, 0.2145], ["P", 0.875, 0.125, 0.2145], ["P", 0.625, 0.875, 0.2145], ["P", 0.875, 0.625, 0.2145], ["In", 0.0, 0.25, 0.1716], ["In", 0.25, 0.0, 0.1716], ["In", 0.0, 0.75, 0.1716], ["In", 0.25, 0.5, 0.1716], ["In", 0.5, 0.25, 0.1716], ["In", 0.75, 0.0, 0.1716], ["In", 0.5, 0.75, 0.1716], ["In", 0.75, 0.5, 0.1716], ["P", 0.125, 0.125, 0.1287], ["P", 0.375, 0.375, 0.1287], ["P", 0.125, 0.625, 0.1287], ["P", 0.375, 0.875, 0.1287], ["P", 0.625, 0.125, 0.1287], ["P", 0.875, 0.375, 0.1287], ["P", 0.625, 0.625, 0.1287], ["P", 0.875, 0.875, 0.1287], ["In", 0.0023, 0.9987, 0.0839], ["In", 0.2505, 0.2466, 0.086], ["In", 0.9933, 0.5066, 0.086], ["In", 0.2399, 0.7588, 0.083], ["In", 0.4944, 0.0033, 0.0834], ["In", 0.7472, 0.2525, 0.086], ["In", 0.4988, 0.5024, 0.0881], ["In", 0.7422, 0.7572, 0.0849], ["P", 0.124, 0.3803, 0.0456], ["P", 0.3525, 0.1111, 0.0406], ["P", 0.1143, 0.8776, 0.0356], ["P", 0.3782, 0.6295, 0.0463], ["P", 0.6172, 0.3763, 0.0447], ["P", 0.8727, 0.1297, 0.0436], ["P", 0.6209, 0.8815, 0.0384], ["P", 0.8742, 0.6383, 0.0419], ["In", 0.0263, 0.2323, 0.0059], ["In", 0.2324, 0.9989, 0.9834], ["In", 0.946, 0.7946, 0.9921], ["In", 0.2713, 0.4857, 0.0064], ["In", 0.4828, 0.246, 0.0061], ["In", 0.7805, 0.9832, 0.9976], ["In", 0.4758, 0.7659, 0.999], ["In", 0.7253, 0.5281, 0.008], ["N", 0.6164, 0.3842, 0.4966], ["N", 0.2371, 0.8459, 0.6178], ["Al", 0.6301, 0.878, 0.726], ["O", 0.8555, 0.5754, 0.869], ["Al", 0.6363, 0.727, 0.5159], ["Al", 0.3979, 0.1804, 0.6319], ["N", 0.533, 0.1471, 0.5323], ["N", 0.2514, 0.5387, 0.9499], ["Al", 0.8962, 0.7297, 0.6354], ["Al", 0.1938, 0.1882, 0.9257], ["Al", 0.1423, 0.6297, 0.9316], ["Al", 0.1476, 0.7802, 0.6524], ["N", 0.4861, 0.7092, 0.9414], ["Al", 0.5533, 0.5772, 0.9249], ["Al", 0.4585, 0.3228, 0.7914], ["Al", 0.0254, 0.1912, 0.6294], ["O", 0.9659, 0.9281, 0.4727], ["Al", 0.9297, 0.5809, 0.9159], ["Al", 0.9849, 0.5045, 0.8484], ["O", 0.9272, 0.4026, 0.5419], ["Al", 0.8453, 0.243, 0.6815], ["N", 0.512, 0.3988, 0.6742], ["O", 0.5175, 0.991, 0.6652], ["O", 0.0286, 0.3673, 0.855], ["Al", 0.1685, 0.013, 0.8865], ["O", 0.2484, 0.6599, 0.6605], ["O", 0.778, 0.3062, 0.8313], ["O", 0.5947, 0.1697, 0.4492], ["Al", 0.8482, 0.4515, 0.6537], ["O", 0.9974, 0.5636, 0.8023], ["N", 0.4781, 0.7852, 0.6105], ["Al", 0.8281, 0.9923, 0.6448], ["Al", 0.2396, 0.2497, 0.5853], ["Al", 0.7376, 0.8695, 0.5765], ["N", 0.7698, 0.1025, 0.678], ["O", 0.038, 0.7403, 0.6204], ["Al", 0.5429, 0.4725, 0.5355], ["O", 0.9354, 0.064, 0.6153], ["Al", 0.3139, 0.204, 0.8546], ["Al", 0.4015, 0.6445, 0.4912], ["Al", 0.2137, 0.1222, 0.6976], ["O", 0.4103, 0.0858, 0.8496], ["O", 0.1152, 0.9008, 0.7706], ["N", 0.7016, 0.9396, 0.6205], ["Al", 0.5325, 0.5437, 0.833], ["Al", 0.0596, 0.5002, 0.7589], ["O", 0.2744, 0.9853, 0.7099], ["Al", 0.9308, 0.7109, 0.8035], ["Al", 0.1246, 0.6832, 0.4925], ["Al", 0.3358, 0.8403, 0.8454], ["O", 0.7687, 0.1017, 0.8569], ["Al", 0.8342, 0.9172, 0.4981], ["O", 0.3693, 0.334, 0.7453], ["O", 0.3124, 0.2884, 0.8123], ["Al", 0.4748, 0.871, 0.567], ["Al", 0.8512, 0.5883, 0.7233], ["Al", 0.9547, 0.0871, 0.9271], ["O", 0.7999, 0.464, 0.6036], ["O", 0.095, 0.2429, 0.5889], ["Al", 0.2457, 0.9697, 0.5871], ["Al", 0.4522, 0.8292, 0.7627], ["Al", 0.4575, 0.416, 0.6234], ["N", 0.9791, 0.1064, 0.5226], ["N", 0.9413, 0.2164, 0.8964], ["O", 0.3772, 0.2818, 0.895], ["N", 0.6809, 0.5685, 0.7217], ["Al", 0.3217, 0.4023, 0.9307], ["N", 0.4237, 0.8649, 0.8884], ["N", 0.4537, 0.5853, 0.7889], ["O", 0.9261, 0.1878, 0.7223], ["Al", 0.0192, 0.2176, 0.4863], ["Al", 0.6175, 0.1133, 0.662], ["O", 0.0918, 0.1591, 0.4456], ["N", 0.2512, 0.7205, 0.8226], ["Al", 0.7304, 0.6385, 0.8474], ["Al", 0.8268, 0.146, 0.5179], ["O", 0.2146, 0.9317, 0.8474], ["Al", 0.0792, 0.9752, 0.5079], ["N", 0.6179, 0.6061, 0.553], ["Al", 0.4251, 0.0221, 0.8972], ["Al", 0.0375, 0.8152, 0.8998], ["O", 0.6045, 0.1439, 0.9826], ["O", 0.5398, 0.6794, 0.48], ["N", 0.39, 0.5094, 0.5182], ["O", 0.4656, 0.4585, 0.9156], ["O", 0.6347, 0.606, 0.6308], ["N", 0.9158, 0.3055, 0.6374], ["Al", 0.8211, 0.1668, 0.8104], ["O", 0.1274, 0.3206, 0.4963], ["Al", 0.6844, 0.6478, 0.6766], ["Al", 0.2894, 0.3639, 0.5102], ["N", 0.3568, 0.1688, 0.6834], ["Al", 0.6044, 0.2361, 0.5737], ["N", 0.8145, 0.7219, 0.5874], ["Al", 0.0288, 0.2191, 0.7593], ["Al", 0.6728, 0.392, 0.8072], ["Al", 0.134, 0.847, 0.8157], ["O", 0.332, 0.8496, 0.975], ["O", 0.0967, 0.6913, 0.441], ["Al", 0.5784, 0.8719, 0.6423], ["Al", 0.6028, 0.6163, 0.7667], ["N", 0.0755, 0.5614, 0.8874], ["N", 0.6009, 0.7732, 0.7656], ["N", 0.3253, 0.7588, 0.7416], ["Al", 0.2122, 0.8733, 0.7351], ["N", 0.0303, 0.9654, 0.9062], ["Al", 0.489, 0.026, 0.8034], ["O", 0.1719, 0.1768, 0.7442], ["O", 0.8017, 0.0787, 0.9437], ["N", 0.5535, 0.1869, 0.6211], ["O", 0.1932, 0.5746, 0.7488], ["N", 0.044, 0.728, 0.5334], ["O", 0.341, 0.3201, 0.6165], ["N", 0.2853, 0.7443, 0.4856], ["O", 0.6246, 0.9611, 0.8213], ["Al", 0.585, 0.0046, 0.5095], ["N", 0.3591, 0.9488, 0.5469], ["N", 0.2884, 0.0556, 0.9253], ["N", 0.4023, 0.557, 0.6055], ["O", 0.0826, 0.5344, 0.4899], ["O", 0.3609, 0.3458, 0.9781], ["Al", 0.8663, 0.3373, 0.5853], ["O", 0.9519, 0.4809, 0.7253], ["O", 0.7615, 0.369, 0.6871], ["N", 0.4682, 0.958, 0.477], ["Al", 0.5262, 0.2437, 0.488], ["O", 0.5622, 0.1824, 0.7061], ["O", 0.1283, 0.787, 0.7024], ["Al", 0.3034, 0.5426, 0.5643], ["N", 0.76, 0.2497, 0.5554], ["Al", 0.6088, 0.1973, 0.7545], ["N", 0.5339, 0.382, 0.8369], ["N", 0.682, 0.5314, 0.9506], ["N", 0.082, 0.1311, 0.9615], ["Al", 0.5277, 0.6408, 0.5979], ["O", 0.1053, 0.1359, 0.6658], ["N", 0.8663, 0.9124, 0.5501], ["Al", 0.7061, 0.8559, 0.7937], ["O", 0.2467, 0.678, 0.5716], ["Al", 0.6619, 0.1463, 0.9373], ["N", 0.3851, 0.3141, 0.4677], ["N", 0.5069, 0.967, 0.7427], ["Al", 0.7944, 0.2387, 0.8784], ["Al", 0.0229, 0.3548, 0.9091], ["Al", 0.2408, 0.2939, 0.7672], ["Al", 0.4412, 0.287, 0.7025], ["Al", 0.5202, 0.3411, 0.8879], ["O", 0.4947, 0.169, 0.7864], ["N", 0.8568, 0.2624, 0.4787], ["Al", 0.0683, 0.4309, 0.5263], ["Al", 0.6713, 0.9922, 0.87], ["Al", 0.8843, 0.8303, 0.7207], ["N", 0.9095, 0.4352, 0.9345], ["N", 0.9081, 0.7105, 0.7501], ["Al", 0.1533, 0.6742, 0.86], ["O", 0.5745, 0.0654, 0.9039], ["N", 0.7374, 0.1402, 0.7693], ["N", 0.59, 0.6376, 0.8741], ["Al", 0.3292, 0.9064, 0.4949], ["O", 0.2007, 0.9697, 0.4796], ["N", 0.8428, 0.6126, 0.6672], ["O", 0.8885, 0.8593, 0.6686], ["O", 0.4064, 0.8973, 0.8054], ["O", 0.3082, 0.2398, 0.5381], ["O", 0.6313, 0.7904, 0.6824], ["Al", 0.3434, 0.7862, 0.9281], ["N", 0.6825, 0.5471, 0.8079], ["Al", 0.4233, 0.0333, 0.7042], ["O", 0.5432, 0.3803, 0.5773], ["Al", 0.7704, 0.3507, 0.5119], ["N", 0.2003, 0.7546, 0.9058], ["Al", 0.8098, 0.0757, 0.7307], ["N", 0.7813, 0.7644, 0.4942], ["O", 0.1701, 0.3365, 0.9266], ["O", 0.7371, 0.0347, 0.4967], ["N", 0.1108, 0.9429, 0.5603], ["O", 0.2015, 0.437, 0.5522], ["Al", 0.2327, 0.67, 0.7109], ["N", 0.9733, 0.1679, 0.8047], ["N", 0.7781, 0.922, 0.743], ["N", 0.6096, 0.8691, 0.5415], ["N", 0.1696, 0.1642, 0.8707], ["Al", 0.3862, 0.1102, 0.5495], ["Al", 0.3264, 0.7109, 0.6176], ["N", 0.9909, 0.7069, 0.94], ["Al", 0.3133, 0.6444, 0.7811], ["N", 0.602, 0.3532, 0.7596], ["Al", 0.127, 0.7823, 0.5753], ["Al", 0.6332, 0.4207, 0.7107], ["Al", 0.7338, 0.591, 0.5907], ["N", 0.027, 0.7689, 0.844], ["N", 0.3079, 0.1084, 0.5972], ["O", 0.6796, 0.8624, 0.893], ["N", 0.6757, 0.2902, 0.9109], ["Al", 0.9747, 0.0138, 0.5687], ["O", 0.1048, 0.3593, 0.7683], ["Al", 0.7579, 0.4114, 0.9326], ["Al", 0.8993, 0.7545, 0.5423], ["O", 0.7914, 0.7603, 0.8217], ["Al", 0.0335, 0.2144, 0.8502], ["Al", 0.5576, 0.7814, 0.8971]]}, "definitions": "The barrier for holes is the channel's valence edge less the insulator's, and that for electrons is the insulator's conduction edge less the channel's. By our own rule, the glass's valence edge passes over one filled level for every 20 anions, which in oxides usually puts it 0.2 to 0.7 eV under the highest, and with nitrogen can put it further. Its conduction edge passes over up to as many empty levels that are spread over fewer than ten atoms.", "run_times": ["r²SCAN and HSE06 on the channel's crystal in our DFT code (8 atoms): 28 s on 16 vCPUs (AMD EPYC).", "melt, quench and vibrations of the glass with PET-MAD, 6 runs (132 atoms): 2,852 to 2,933 s each on 4 vCPUs (AMD EPYC).", "r²SCAN relaxation of the glass in our DFT code, 6 runs (132 atoms): 133 to 817 s each on 16 vCPUs (AMD EPYC, Intel Xeon).", "levels of the glass in our DFT code, once with HSE06 and twice with dielectric-dependent PBE0, 6 runs (132 atoms): 118 to 254 s each on 16 vCPUs (AMD EPYC, Intel Xeon).", "melt and quench of the insulator on the channel with PET-MAD, 10 runs (289 atoms): 719 to 1,410 s each on 16 vCPUs (AMD EPYC, Intel Xeon).", "r²SCAN relaxation of the stack in our DFT code, 10 runs (289 atoms): 166 to 870 s each on 16 vCPUs (AMD EPYC, Intel Xeon)."]}